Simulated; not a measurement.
{"formula": "Na5AuAs2", "space_group": "R-3m", "property": "spin–orbit splittings at the band edges", "method": {"name": "r²SCAN with spin–orbit coupling", "program": "dft", "known_error": "In our tests on 11 semiconductors with no atom heavier than tellurium, r²SCAN's split-off energies were typically 5% under the measured ones (in Carrier and Wei, arXiv:cond-mat/0403409), while its gaps are usually too narrow, and its spin splittings have had only one test against measurement (Sakano et al., arXiv:1205.3005)."}, "notes": ["The bands, and so the gap, were made self-consistent with spin–orbit coupling, with no atom moved.", "The crystal has an inversion, which with time reversal keeps every level twofold, so no band's spins are split.", "Coordinates of k are in the reciprocal axes of the conventional cell.", "The remaining notes are on the crystal's structure and ground state.", "With spin–orbit coupling a gap in r²SCAN is usually too narrow, so it needn't be nearer the real one than the gap without."], "structure": {"cell": {"a": 5.017, "c": 25.604}, "sites": [["Na", "3a", 0, 0, 0], ["Na", "6c", 0, 0, 0.1231], ["Na", "6c", 0, 0, 0.2817], ["Au", "3b", 0, 0, 0.5], ["As", "6c", 0, 0, 0.4033]], "relaxed_in": "r²SCAN", "starting_structure": "a guess, made by putting other elements into another crystal's structure, and relaxing or resizing it with learned potentials"}, "values": {"r²SCAN_gap_without_the_coupling_eV": 0.7, "r²SCAN_gap_with_the_coupling_eV": 0.56, "valence_top_at": "zone-boundary point k = (0, 0, 1.5)", "conduction_bottom_at": "near k = (0.49, 0, 0.72)", "valence_spin_splitting_meV": 0, "valence_spin_splitting_coefficient_α_eV_Å": 0, "conduction_spin_splitting_meV": 0, "conduction_spin_splitting_coefficient_α_eV_Å": 0}, "ground_state": {"method": "r²SCAN", "program": "dft", "energy_above_hull_meV_per_atom": 0, "magnetic_order": "none"}, "notes_on_the_results": {"notes": ["Without the coupling, neither edge is a threefold level that lies clear of the other bands, so no split-off energy is given.", "The remaining notes are on the crystal's structure and ground state.", "At its size, the gap in r²SCAN is typically 20 to 40% too narrow, by our tests, and can be under half the real one."]}, "run_times": {"this_property": ["r²SCAN+SOC single point with band energies (8 atoms, 108 k-points, with a search for the band edges over many further k-points): 10 s on 16 vCPUs (Intel Xeon)."]}}